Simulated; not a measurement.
{"series": "The ions of ZrHClₙ, in the gas", "what_changes": "the number of Cl ligands, n", "about": "These values are gathered from the members' own records, and the series may have further members that aren't given here. A pair of members is compared in the methods that have both. The methods disagree on it if two put it in opposite orders, each by more than any stated margin, and it's otherwise too close to tell if one is within that margin. Signs are counted likewise. A percentage is null where the mean size is within the margin. Agreement between methods doesn't show that they're right.", "quantities": [{"quantity": "the vertical ionisation energy, in eV", "methods_and_checks": ["Single points in PySCF, in a triple-zeta basis with diffuse functions (quadruple zeta for CCSD(T)), on ωB97X-D3(BJ) structures, with a shared spin–orbit shift and, unless the value is vertical, zero-point energy. A member may never have been made. The check that follows covers only the members that are marked as within it. On 24 measured vertical ionisation energies of transition metals' compounds (d⁰ and d¹⁰ halides and oxides, metallocenes and two carbonyls), ωB97M-V is off by a mean of 0.22 eV (2.3%), which passes the limit of 5% that was set beforehand, as do its trends."], "members": [{"member": "ZrH", "note": "The doublet of ZrH lies too close to its quartet to be sure of its spin.", "ωB97M-V": 6.43, "PBE0-D3(BJ)": 6.67, "r²SCAN-D4": 6.81, "B2GP-PLYP-D3(BJ)": 6.52, "CCSD(T)": 6.56}, {"member": "ZrHCl", "ωB97M-V": 7.17, "PBE0-D3(BJ)": 7.3, "r²SCAN-D4": 7.36, "B2GP-PLYP-D3(BJ)": 7.25, "CCSD(T)": 7.27}, {"member": "ZrHCl2", "ωB97M-V": 8.01, "PBE0-D3(BJ)": 8.0, "r²SCAN-D4": 7.97, "B2GP-PLYP-D3(BJ)": 8.0, "CCSD(T)": 8.02}, {"member": "ZrHCl3", "ωB97M-V": 11.57, "PBE0-D3(BJ)": 11.22, "r²SCAN-D4": 11.05, "B2GP-PLYP-D3(BJ)": 11.28, "CCSD(T)": 11.4}], "agreement": {"margin": 0.05, "all methods": {"on_each_member's_sign": {"agree": 4, "disagree": 0}, "on_each_pair's_order": {"agree": 6, "disagree": 0}}, "PBE0-D3(BJ) against ωB97M-V": {"on_each_member's_sign": {"agree": 4, "disagree": 0}, "on_each_pair's_order": {"agree": 6, "disagree": 0}, "mean_difference": 0.0025, "mean_absolute_difference_as_percent_of_the_mean_size": 2.2, "mean_absolute_difference_in_changes_between_members_as_percent_of_their_mean_size": 11.7}, "r²SCAN-D4 against ωB97M-V": {"on_each_member's_sign": {"agree": 4, "disagree": 0}, "on_each_pair's_order": {"agree": 6, "disagree": 0}, "mean_difference": 0.0025, "mean_absolute_difference_as_percent_of_the_mean_size": 3.4, "mean_absolute_difference_in_changes_between_members_as_percent_of_their_mean_size": 18.0}, "B2GP-PLYP-D3(BJ) against ωB97M-V": {"on_each_member's_sign": {"agree": 4, "disagree": 0}, "on_each_pair's_order": {"agree": 6, "disagree": 0}, "mean_difference": -0.0325, "mean_absolute_difference_as_percent_of_the_mean_size": 1.4, "mean_absolute_difference_in_changes_between_members_as_percent_of_their_mean_size": 7.6}, "CCSD(T) against ωB97M-V": {"on_each_member's_sign": {"agree": 4, "disagree": 0}, "on_each_pair's_order": {"agree": 6, "disagree": 0}, "mean_difference": 0.0175, "mean_absolute_difference_as_percent_of_the_mean_size": 1.2, "mean_absolute_difference_in_changes_between_members_as_percent_of_their_mean_size": 6.1}}}, {"quantity": "the adiabatic ionisation energy, in eV", "methods_and_checks": ["Single points in PySCF, in a triple-zeta basis with diffuse functions (quadruple zeta for CCSD(T)), on ωB97X-D3(BJ) structures, with a shared spin–orbit shift and, unless the value is vertical, zero-point energy. A member may never have been made. Each ion has the lowest form that any start reached. Other isomers weren't searched for, and may lie lower. The check that follows covers only the members that are marked as within it. On 23 measured adiabatic ionisation energies of transition metals' compounds (small oxides, carbonyls, Cp compounds and three monofluorides), ωB97M-V is off by a mean of 0.22 eV (2.9%), which passes the limit of 5% that was set beforehand, as do its trends."], "members": [{"member": "ZrH", "note": "The doublet of ZrH lies too close to its quartet to be sure of its spin.", "ωB97M-V": 6.42, "PBE0-D3(BJ)": 6.66, "r²SCAN-D4": 6.8, "B2GP-PLYP-D3(BJ)": 6.51, "CCSD(T)": 6.56}, {"member": "ZrHCl", "ωB97M-V": 7.01, "PBE0-D3(BJ)": 7.08, "r²SCAN-D4": 7.1, "B2GP-PLYP-D3(BJ)": 7.02, "CCSD(T)": 7.02}, {"member": "ZrHCl2", "ωB97M-V": 7.66, "PBE0-D3(BJ)": 7.61, "r²SCAN-D4": 7.58, "B2GP-PLYP-D3(BJ)": 7.63, "CCSD(T)": 7.65}, {"member": "ZrHCl3", "note": "ZrHCl3⁺ has 1 stretched or broken Zr–H bond (3.16 Å) and 1 new Cl–H contact at a bonding distance (1.29 Å). So this value isn't comparable with an intact ion's.", "ωB97M-V": 9.84, "PBE0-D3(BJ)": 9.78, "r²SCAN-D4": 9.86, "B2GP-PLYP-D3(BJ)": 9.92, "CCSD(T)": 9.97}], "agreement": {"margin": 0.05, "all methods": {"on_each_member's_sign": {"agree": 4, "disagree": 0}, "on_each_pair's_order": {"agree": 6, "disagree": 0}}, "PBE0-D3(BJ) against ωB97M-V": {"on_each_member's_sign": {"agree": 4, "disagree": 0}, "on_each_pair's_order": {"agree": 6, "disagree": 0}, "mean_difference": 0.05, "mean_absolute_difference_as_percent_of_the_mean_size": 1.4, "mean_absolute_difference_in_changes_between_members_as_percent_of_their_mean_size": 9.3}, "r²SCAN-D4 against ωB97M-V": {"on_each_member's_sign": {"agree": 4, "disagree": 0}, "on_each_pair's_order": {"agree": 6, "disagree": 0}, "mean_difference": 0.102, "mean_absolute_difference_as_percent_of_the_mean_size": 1.8, "mean_absolute_difference_in_changes_between_members_as_percent_of_their_mean_size": 13.3}, "B2GP-PLYP-D3(BJ) against ωB97M-V": {"on_each_member's_sign": {"agree": 4, "disagree": 0}, "on_each_pair's_order": {"agree": 6, "disagree": 0}, "mean_difference": 0.0375, "mean_absolute_difference_as_percent_of_the_mean_size": 0.7, "mean_absolute_difference_in_changes_between_members_as_percent_of_their_mean_size": 3.9}, "CCSD(T) against ωB97M-V": {"on_each_member's_sign": {"agree": 4, "disagree": 0}, "on_each_pair's_order": {"agree": 6, "disagree": 0}, "mean_difference": 0.0675, "mean_absolute_difference_as_percent_of_the_mean_size": 0.9, "mean_absolute_difference_in_changes_between_members_as_percent_of_their_mean_size": 5.2}}}, {"quantity": "the adiabatic electron affinity, in eV", "methods_and_checks": ["Single points in PySCF, in a triple-zeta basis with diffuse functions (quadruple zeta for CCSD(T)), on ωB97X-D3(BJ) structures, with a shared spin–orbit shift and, unless the value is vertical, zero-point energy. A member may never have been made. Each ion has the lowest form that any start reached. Other isomers weren't searched for, and may lie lower. The check that follows covers only the members that are marked as within it. On 36 measured adiabatic electron affinities of transition metals' compounds (mostly oxides and carbonyls, with only two halides), ωB97M-V is off by a mean of 0.20 eV (9.8%), which passes the limit of 12% that was set beforehand, as do its trends."], "members": [{"member": "ZrH", "note": "It's within the check. The doublet of ZrH lies too close to its quartet to be sure of its spin. In the reference determinant of B2GP-PLYP-D3(BJ), ZrH⁻ is a mixture of spins (⟨S²⟩ is 2.27, against 2.00 for a pure triplet), which makes B2GP-PLYP-D3(BJ) less sure.", "ωB97M-V": 0.76, "PBE0-D3(BJ)": 0.62, "r²SCAN-D4": 0.61, "B2GP-PLYP-D3(BJ)": 0.69, "CCSD(T)": 0.94}, {"member": "ZrHCl", "ωB97M-V": 1.12, "PBE0-D3(BJ)": 0.92, "r²SCAN-D4": 0.95, "B2GP-PLYP-D3(BJ)": 1.05, "CCSD(T)": 1.22}, {"member": "ZrHCl2", "note": "The singlet of ZrHCl2⁻ lies too close to its triplet to be sure of its spin.", "ωB97M-V": 1.3, "PBE0-D3(BJ)": 1.33, "r²SCAN-D4": 1.33, "B2GP-PLYP-D3(BJ)": 1.22, "CCSD(T)": 1.28}, {"member": "ZrHCl3", "ωB97M-V": 1.54, "PBE0-D3(BJ)": 1.46, "r²SCAN-D4": 1.42, "B2GP-PLYP-D3(BJ)": 1.4, "CCSD(T)": 1.44}], "agreement": {"margin": 0.05, "all methods": {"on_each_member's_sign": {"agree": 4, "disagree": 0}, "on_each_pair's_order": {"agree": 6, "disagree": 0}}, "PBE0-D3(BJ) against ωB97M-V": {"on_each_member's_sign": {"agree": 4, "disagree": 0}, "on_each_pair's_order": {"agree": 6, "disagree": 0}, "mean_difference": -0.0975, "mean_absolute_difference_as_percent_of_the_mean_size": 9.5, "mean_absolute_difference_in_changes_between_members_as_percent_of_their_mean_size": 29.8}, "r²SCAN-D4 against ωB97M-V": {"on_each_member's_sign": {"agree": 4, "disagree": 0}, "on_each_pair's_order": {"agree": 6, "disagree": 0}, "mean_difference": -0.103, "mean_absolute_difference_as_percent_of_the_mean_size": 10.0, "mean_absolute_difference_in_changes_between_members_as_percent_of_their_mean_size": 25.0}, "B2GP-PLYP-D3(BJ) against ωB97M-V": {"on_each_member's_sign": {"agree": 4, "disagree": 0}, "on_each_pair's_order": {"agree": 6, "disagree": 0}, "mean_difference": -0.09, "mean_absolute_difference_as_percent_of_the_mean_size": 7.6, "mean_absolute_difference_in_changes_between_members_as_percent_of_their_mean_size": 8.7}, "CCSD(T) against ωB97M-V": {"on_each_member's_sign": {"agree": 4, "disagree": 0}, "on_each_pair's_order": {"agree": 6, "disagree": 0}, "mean_difference": 0.04, "mean_absolute_difference_as_percent_of_the_mean_size": 8.5, "mean_absolute_difference_in_changes_between_members_as_percent_of_their_mean_size": 38.1}}}, {"quantity": "the peak of the total cross section for ionisation by electrons, in Å²", "methods_and_checks": ["The binary-encounter-Bethe (BEB) model, on PySCF's Hartree–Fock orbitals with its threshold moved to DFT's ionisation energy, or on G₀W₀'s levels from ωB97X-D3(BJ). Both have core potentials beyond Ne. On 1 measured peak cross section of a transition metal's compound, BEB on Hartree–Fock's levels is off by 0.30 Å² (2.0%), but that is too few to judge."], "members": [{"member": "ZrH", "note": "The doublet of ZrH lies too close to its quartet to be sure of its spin.", "BEB on Hartree–Fock's levels": 7.34, "BEB on G₀W₀'s levels": 8.27}, {"member": "ZrHCl", "BEB on Hartree–Fock's levels": 9.06, "BEB on G₀W₀'s levels": 10.1}, {"member": "ZrHCl2", "BEB on Hartree–Fock's levels": 11.0, "BEB on G₀W₀'s levels": 12.2}, {"member": "ZrHCl3", "BEB on Hartree–Fock's levels": 13.0, "BEB on G₀W₀'s levels": 14.7}], "agreement": {"BEB on G₀W₀'s levels against BEB on Hartree–Fock's levels": {"on_each_member's_sign": {"agree": 4, "disagree": 0}, "on_each_pair's_order": {"agree": 6, "disagree": 0}, "mean_difference": 1.22, "mean_absolute_difference_as_percent_of_the_mean_size": 12.1, "mean_absolute_difference_in_changes_between_members_as_percent_of_their_mean_size": 13.1}}}, {"quantity": "the mean static electronic polarisability, in Å³", "methods_and_checks": ["ωB97M-V without its VV10 term, in PySCF, with all electrons in x2c-TZVPPall and diffuse functions. The polarisability is the electronic part alone, from the dipole in small static fields. The check that follows covers only the members that are marked as within it. On 16 measured polarisabilities (of hydrides, halides, three metallocenes and OsO4), ωB97M-V is off by a mean of 0.31 Å³ (3.6%), which passes the limit of 6% that was set beforehand, as do its trends."], "members": [{"member": "ZrH", "note": "The doublet of ZrH lies too close to its quartet to be sure of its spin.", "ωB97M-V": 17.3}, {"member": "ZrHCl", "ωB97M-V": 13.4}, {"member": "ZrHCl2", "ωB97M-V": 11.5}, {"member": "ZrHCl3", "ωB97M-V": 12.6}]}]}